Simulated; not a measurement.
{"formula": "La3Cu2Sn7", "space_group": "Cmmm", "property": "optical response and colour of a metal", "method": {"name": "r²SCAN", "program": "dft", "known_error": "In our tests on 21 metals, its reflectance near 633 nm missed the measured one by 4 percentage points in the median, but by 19 to 28 in copper, TiN and AuAl₂, and in an earlier test by 38 in VN."}, "notes": ["The spectrum is that of independent particles, without local fields or spin–orbit coupling. The free electrons' damping isn't calculated, but taken as 0.1 eV. The transitions between bands are smeared by 0.1 eV, and their lifetimes, which would smooth peaks and dips, are left out.", "A reflectance is a flat surface's at normal incidence, and the colour is that of its mirror reflection in daylight. They and ε are means over polarisations. The film is free-standing and has that mean ε, and the sunlight is AM1.5G. The sphere is far smaller than the wavelength, and a value for a range is a mean over photon energy. The dip is the lowest clear local minimum from 390 to 750 nm, and its place is only rough.", "r²SCAN misplaces the f levels of La, so the transitions from or to them are unreliable.", "The lowest plasmon is taken as the first energy at which ε₁ rises through zero with an ε₂ under 2, or under 5 if that zero is sharp. The strongest peak of energy loss can lie far higher. Over 8 eV ε₁ often grazes zero, so the plasmon can be many eV wide, and another zero could have counted. Its energy hasn't been tested against measurement."], "structure": {"cell": {"a": 4.653, "b": 28.103, "c": 4.695}, "sites": [["La", "2a", 0, 0, 0], ["La", "4j", 0, 0.3168, 0.5], ["Cu", "4i", 0, 0.1303, 0], ["Sn", "2c", 0.5, 0, 0.5], ["Sn", "4i", 0, 0.2204, 0], ["Sn", "4i", 0, 0.4122, 0], ["Sn", "4j", 0, 0.0881, 0.5]], "relaxed_in": "r²SCAN", "starting_structure": "a calculated one from the Alexandria database"}, "values": {"unscreened_plasma_energy_of_free_electrons_eV": 3.68, "least_unscreened_plasma_energy_over_polarisations_eV": 2.74, "polarisation_of_plasmon_and_onset": "along a", "lowest_plasmon_eV": 12.94, "interband_onset_eV": null, "reflectance_percent": {"450 nm": 56, "550 nm": 57, "633 nm": 60, "650 nm": 60}, "permittivity_at_633_nm": {"ε1": -4.9, "ε2": 21}, "dip_in_reflectance": {"wavelength_nm": 490, "reflectance_percent": 56}, "interband_ε2": {"0.5 eV": 96, "0.75 eV": 67, "1 eV": 46, "1.25 eV": 38, "1.5 eV": 28, "2 eV": 21, "3 eV": 17, "5 eV": 6.9}, "plasmonic_quality_−ε1/ε2_at_633_nm": 0.23, "colour_CIELAB": {"L*": 80, "a*": 2, "b*": 1, "C*": 2}, "sunlight_absorbed_by_an_opaque_piece_percent": 35, "daylight_through_a_10_nm_film_percent": 22, "width_of_hyperbolic_range_eV": 0.0, "absorption_of_a_small_sphere_in_water_um2_per_um3": {"400 to 700 nm": 14, "700 to 1350 nm": 4.1}, "mean_interband_ε2_from_800_to_2500_nm": 52}, "ground_state": {"method": "r²SCAN", "program": "dft", "energy_above_hull_meV_per_atom": 36, "magnetic_order": "none"}, "notes_on_the_results": {"notes": ["The free electrons' plasma energy is 3.68 eV (4.1 along a, 2.7 along b and 4.0 along c). The plasmon is given for light polarised along a, where the crystal conducts best. With the transitions between bands, the lowest plasmon lies at 12.94 eV, where that polarisation's ε₁ rises through zero and ε₂, with the free electrons' part, is 0.35.", "For light polarised along a, the ε₂ of the transitions between bands is already over 1 at 0.3 eV, the lowest energy that is looked at, so no onset is given. A clear window, in which it stays under 1 just above the plasmon, is looked for only where the plasmon lies under 5 eV.", "The absorption of a small sphere of it in water has no strong, clear peak between 0.5 and 5 eV, but rises to 78 μm² per μm³ by 5 eV. The sphere's plasmon needs ε₁ near −3.5 and a small ε₂.", "From 1.00 eV to 1.58 eV, ε₁ is negative for one polarisation and positive for another, and that is the widest of several such stretches. But to count as hyperbolic it has to be larger in size than ε₂ in both, and no such range is 0.05 eV wide. Within that stretch it comes nearest at 1.24 eV, where ε is −25 + 41i along a, 5.7 + 36i along b and −18 + 41i along c."]}, "run_times": {"this_property": ["r²SCAN single point with independent-particle optics (12 atoms, 200 k-points, 208 bands, k·p interpolation between the k-points): 3.8 min on 4 vCPUs (AMD EPYC)."]}}